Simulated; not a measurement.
{"formula": "Sc2CrMn3", "space_group": "P6_3/mmc", "property": "Bader charges", "method": {"name": "r²SCAN, with Bader's analysis of the density", "program": "our DFT code", "known_error": "In our tests on over 100 crystals, our DFT code's and VASP's mean charges of an element differed by 0.01 e in the median, and by about 0.3 e at most, in perchlorates, where our DFT code's match a calculation with all the electrons."}, "notes": ["A Bader charge is not an oxidation state: in a salt it's usually smaller, and in an alloy it also counts how the atoms share the space.", "Our own script averages the atoms' charges, and gives any maximum of the density on a bond between two like atoms of a non-metal or metalloid to those atoms.", "Electrons between the atoms, as in an electride, count as an atom's unless the density has a maximum there.", "The remaining notes are on the crystal's structure and ground state.", "r²SCAN puts the magnetic metals Cr, Fe and Co too low in energy beside many of their compounds, so one that has been made can seem unstable, most of all where that element is among its competing phases.", "r²SCAN can give a metal moments that are too large, or that the real one lacks, and can choose the wrong order.", "r²SCAN's large moments on Mn made several metals' volumes over 5% too large in our tests."], "caution": "The crystal's structure or ground state is in some doubt; see the notes after the results.", "structure": {"cell": {"a": 5.285, "c": 8.587}, "sites": [["Sc", "4f", "1/3", "2/3", 0.0703], ["Cr", "2a", 0, 0, 0], ["Mn", "6h", 0.83, 0.66, 0.25]], "relaxed_in": "r²SCAN", "starting_structure": "a calculated one from the Alexandria database"}, "values": {"mean_charges_e": {"Sc": 1.42, "Cr": -0.54, "Mn": -0.77}, "mean_basin_volumes_Å3": {"Sc": 12.4, "Cr": 19.6, "Mn": 19.8}}, "ground_state": {"method": "r²SCAN", "program": "our DFT code", "energy_above_hull_meV_per_atom": 7, "magnetic_order": "antiferromagnetic"}, "notes_on_the_results": {"notes": ["The remaining notes are on the crystal's structure and ground state.", "A non-collinear magnetic order, of which none was calculated, is likely to be lower.", "In its magnetic order, a distortion strains the crystal by up to 0.6% and shifts atoms by up to 0.09 Å, which is averaged out in the structure that is given."]}, "run_times": {"this_property": ["Our DFT code, r²SCAN single point with Bader charges (24 atoms, 224 k-points, spin-polarised): 99 s on 16 vCPUs (AMD EPYC)."]}}